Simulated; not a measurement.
{"formula": "Ca3Ag2In", "space_group": "P4/mmm", "property": "electric field gradients and quadrupole couplings", "method": {"name": "r²SCAN", "program": "dft", "known_error": "In our tests on 74 crystals, 83 quadrupole couplings of various elements lay typically 10% from the measured ones, and within 25% four times in five, though small ones can be far off."}, "notes": ["The gradients are for atoms at rest. Vzz is the tensor's principal value of largest size. A coupling is the size of eQVzz/h, for the isotope's tabulated quadrupole moment Q (Stone, IAEA, INDC(NDS)-0833, 2021). A site's number counts its element's sites in the structure's order.", "Spin–orbit coupling is left out, which can move the gradients at and beside In. In our tests it moved some heavy elements' by next to nothing, and Bi's in Bi₂Se₃ by over half."], "caution": "Some of these results are doubtful; see the notes after them.", "values": {"sites": {"Ca1": {"Vzz_1e21_V_per_m2": -0.8, "asymmetry": 0.0, "isotope": "43Ca", "quadrupole_coupling_size_MHz": 0.79, "highest_NQR_line_MHz": 0.169}, "Ca2": {"Vzz_1e21_V_per_m2": -0.14, "asymmetry": 0.0, "isotope": "43Ca", "quadrupole_coupling_size_MHz": 0.135, "highest_NQR_line_MHz": 0.029}, "Ag": {"Vzz_1e21_V_per_m2": null}, "In": {"Vzz_1e21_V_per_m2": -11.5, "asymmetry": 0.0, "Vzz_axis": "along c", "isotope": "115In", "quadrupole_coupling_size_MHz": 214, "highest_NQR_line_MHz": 35.6}}}, "structure": {"cell": {"a": 3.654, "c": 11.728}, "sites": [["Ca", "1a", 0, 0, 0], ["Ca", "2g", 0, 0, 0.3208], ["Ag", "2h", 0.5, 0.5, 0.1615], ["In", "1d", 0.5, 0.5, 0.5]], "relaxed_in": "r²SCAN", "starting_structure": "a calculated one from the Alexandria database"}, "ground_state": {"method": "r²SCAN", "program": "dft", "energy_above_hull_meV_per_atom": 22, "magnetic_order": "none"}, "notes_on_the_results": {"notes": ["In 10²¹ V/m², Vzz comes out as +0.06 (asymmetry 0.00) at Ag. That isn't given as a value, since it changes much with the k-points.", "By Löwdin's projections, In's p orbital along the axis of Vzz holds 1.06 electrons, and the two across it 0.74 each on average. These counts move charge from anions to cations, so they compare only between sites with like neighbours, and to about 0.03 electron. In our tests such counts followed large changes of a gradient, but not always those of about 10%.", "At Ca1 and Ca2, a coarser mesh of k-points may change the gradient by up to a quarter, or by 0.04 × 10²¹ V/m² where it is small."]}, "run_times": {"this_property": ["r²SCAN single point with electric field gradients (6 atoms, 2,420 k-points): 9 s on 16 vCPUs (AMD EPYC).", "r²SCAN single point with electric field gradients (6 atoms, 1,152 k-points): 21 s on 4 vCPUs (Intel Xeon).", "r²SCAN single point (6 atoms, 588 k-points): 17 s on 4 vCPUs (Intel Xeon).", "Together these used 4.9 vCPU-minutes."]}}